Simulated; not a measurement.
{"formula": "K2CdPo2", "space_group": "Ibam", "property": "orbital make-up of the electronic states", "method": {"name": "r²SCAN+rVV10, with Löwdin's projections of the states", "program": "our DFT code", "known_error": "In our tests on 61 crystals, our DFT code and VASP agreed within 0.05 eV on a centre and 1 point on a share nine times in ten, but another choice of orbitals often changes a share by 10 to 60% of itself, and typically moves a centre by 0.1 eV, or by 0.3 for an early metal's d and 0.7 for a metal's p."}, "notes": ["Our DFT code projects the states on free atoms' orbitals, made orthogonal by Löwdin's method, and our own script averages over energy, so counts and shares are approximate.", "A shell's centre is the mean energy of the middle 80% of its filled states, over all its element's atoms, and its marks are the means around their 10% and 90% points. Its count includes its share of the bonds, so a formally empty shell has one too.", "In our tests against measurement (in arXiv:1505.05245 and arXiv:2007.11150), r²SCAN put the d states of Zn and Cd 1.6 to 3.2 eV too high.", "Energies are from the valence-band top, and states are counted down to −17 eV. A shell may have gaps between its marks, so its centre is a mean and needn't be a level. Weight in a distant band can pull a mark far out, and the centre too.", "The shares of the highest filled and the lowest empty state are means over any states that are degenerate with them. Those within 0.3 eV can differ, since a flatter band nearby can outweigh that state.", "These states are calculated without spin–orbit coupling, which would split Po 6p.", "The remaining notes are on the crystal's structure and ground state.", "Nearly all the compounds of Po from which the hull is built are copies of like elements' compounds, so a missing competing phase is likelier than usual.", "Without spin–orbit coupling, the gap in r²SCAN+rVV10 of a compound of Pb, Bi or Po can be far wider than the real one, as it is in PbTe and Bi₂Te₃.", "With spin–orbit coupling a gap in r²SCAN+rVV10 is usually too narrow, so it needn't be nearer the real one than the gap without."], "caution": "Some of these results are doubtful; see the notes after them.", "structure": {"cell": {"a": 7.549, "b": 14.485, "c": 7.277}, "sites": [["K", "8j", 0.1861, 0.3622, 0], ["Cd", "4a", 0, 0, 0.25], ["Po", "8j", 0.2104, 0.1159, 0]], "relaxed_in": "r²SCAN+rVV10", "starting_structure": "a guess, made by putting other elements into another crystal's structure, with its cell estimated from like compounds, by learned potentials and a fit to DFT's volumes"}, "values": {"filled_shells": {"K 3p": {"electrons_per_atom": 6.0, "centre_eV": -13.97, "lower_mark_eV": -14.0, "upper_mark_eV": -13.9}, "Cd 4d": {"electrons_per_atom": 10.0, "centre_eV": -8.29, "lower_mark_eV": -8.4, "upper_mark_eV": -8.2}, "Po 6p": {"electrons_per_atom": 5.2, "centre_eV": -1.1, "lower_mark_eV": -3.0, "upper_mark_eV": -0.3}}, "shares_within_0.3_eV_of_the_valence_band_top_percent": {"Po 6p": 96, "Cd 4d": 1, "the rest": 2}, "shares_within_0.3_eV_of_the_conduction_band_bottom_percent": {"Po 6p": 19, "the rest": 81}, "shares_of_the_highest_filled_state_percent": {"Po 6p": 97, "Cd 4d": 2, "the rest": 1}, "shares_of_the_lowest_empty_state_percent": {"Po 6p": 12, "the rest": 88}}, "ground_state": {"method": "r²SCAN+rVV10", "program": "our DFT code", "energy_above_hull_meV_per_atom": 0, "magnetic_order": "none"}, "notes_on_the_results": {"notes": ["The highest energy at which K 3p holds most of the states is −13.89 eV, and the next band begins 1.80 eV above that.", "The rest of the states lies in shells that aren't named, such as most elements' outer s, or in no orbital, as between the atoms. At the conduction-band bottom it is so large that the named shells are a poor description. Most metals' empty p shells aren't projected on, so their neighbours' counts and shares take in part of that weight."]}, "run_times": {"this_property": ["Our DFT code, r²SCAN+rVV10 single point with density of states (10 atoms, 4×4×4 k-mesh, 9×9×9 k-mesh for the density of states): 54 s on 16 vCPUs (Intel Xeon)."]}}